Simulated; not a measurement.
{"formula": "PdIn", "space_group": "Pm-3m", "property": "dilute substitutional solute", "of": {"solute": "Mn"}, "method": {"name": "r²SCAN supercell, relaxed in a fixed cell and corrected for its strain", "program": "dft", "known_error": "In pure non-magnetic metals, plain r²SCAN missed 22 measured heats of solution by 0.13 eV on average and up to 0.5, 32 changes of volume by 0.6 Å³ and up to 3.8, with transition metals' the worst, and 18 bindings with a vacancy by 0.07 eV and up to 0.2, and all three heats at saturation were 0.3 to 0.7 eV too high; no compound was checked."}, "notes": ["One atom of Mn took the place of one of In or Pd in a supercell of 54 atoms that repeats every 9.8 Å, and the atoms were relaxed in the fixed cell. Each of two unlike sites was calculated.", "The remaining notes are on the crystal's structure and ground state.", "A real form can lie above another if it is made at high pressure or temperature. DFT can also misrank two forms, as r²SCAN puts rutile above anatase, and hcp Co above bcc."], "caution": "The crystal's structure or ground state is in some doubt; see the notes after the results.", "values": {"replaces": "In", "heat_of_solution_from_its_element_eV": -0.47, "chemical_potential_of_the_replaced_atom_for_that_heat_from_its_element_eV": -0.49, "heat_of_solution_at_saturation_eV": -0.02, "change_of_volume_Å3_per_solute_atom": -4.4, "solute_moment_μB": 4.3}, "structure": {"cell": {"a": 3.267}, "sites": [["Pd", "1a", 0, 0, 0], ["In", "1b", 0.5, 0.5, 0.5]], "relaxed_in": "r²SCAN", "starting_structure": "a calculated one from the Materials Project"}, "ground_state": {"method": "r²SCAN", "program": "dft", "energy_above_hull_meV_per_atom": 6, "magnetic_order": "none"}, "notes_on_the_results": {"notes": ["Its heat of solution on In is −0.47 eV, counted from antiferromagnetic δ-Mn (space group Im-3m, lower in r²SCAN than its usual form), so dissolving it gives off heat. That is for the growth of the host that favours the solute most, with a chemical potential, counted from the element at 0 K, of −0.49 eV for In, in equilibrium with solid Pd₁₃In₉ (structure by analogy) and solid Pd₂In₃ from the Materials Project. The heat would be 0.62 eV on Pd, in the growth that favours each. At saturation the heat on In is −0.02 eV, with chemical potentials, counted from the elements at 0 K, of −0.45 eV for Mn and −0.49 eV for In, in equilibrium with solid Pd₁₃In₉ (structure by analogy), solid Pd₂In₃ from the Materials Project and solid Pd₂MnIn from the Materials Project. That heat depends on how stable solid Pd₁₃In₉ really is, for which only a predicted structure was used. With little or no cost even then, it may dissolve far beyond the dilute limit, or form a compound that isn't listed.", "With the Mn on In, relaxing moves the nearest atoms: 8 Pd by 0.04 Å inwards; 6 In by 0.03 Å inwards. The Mn stays on the site, and as nearest neighbours has 8 Pd at 2.79 Å and 6 In at 3.24 Å. By the cell's stress and the host's bulk modulus, each atom of Mn would shrink the crystal by 4.4 Å³, or 26% of a mean atom's volume. The Mn has a moment of 4.30 μB. A real solute's may fluctuate or be screened, which this calculation can't show, and its size and heat depend on it. The cell has a net moment of 4.61 μB, along the solute's.", "On Pd the Mn would change the volume by +3.2 Å³, has a moment of 4.08 μB, and has 8 In at 2.90 Å and 6 Pd at 3.15 Å.", "No site between the atoms was calculated. Each cell was relaxed again after the Mn had been pushed 0.3 Å off its place, so that no symmetry could hold it. That gained no more than 0.02 eV. A lower form may still have been missed. Zero-point motion and the entropy of vibrations are left out.", "The remaining notes are on the crystal's structure and ground state.", "Another structure of this formula, one built by analogy with a form of PdAl, in space group P2_13, lies 6 meV per atom below the crystal."]}, "run_times": {"this_property": ["Choice of a supercell: 4 s on 16 vCPUs (AMD EPYC).", "r²SCAN single point (2 atoms, 6,912 k-points): 6 s on 4 vCPUs (AMD EPYC).", "r²SCAN single point, 2 runs (2 atoms, 6,912 k-points): 7 to 9 s each on 4 vCPUs (AMD EPYC).", "r²SCAN single point, 4 runs (54 atoms, spin-polarised): from 21 s (3×3×3 k-mesh) to 89 s (256 k-points) on 16 vCPUs (AMD EPYC), summing to 3.7 min.", "r²SCAN relaxation in a fixed cell, 8 runs (54 atoms, 3×3×3 k-mesh): from 11 s (3 steps) to 3.4 min (spin-polarised, 5 steps) on 16 vCPUs (AMD EPYC), summing to 8.4 min.", "Together these used 3.3 vCPU-hours.", "Its runs, timed or not, include those on the perfect crystal, but not any shared ones behind its elements' energies and its competing phases."]}}